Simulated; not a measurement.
{"formula": "SrNpO3", "space_group": "Imma", "property": "electric field gradients and quadrupole couplings", "method": {"name": "r²SCAN+U (U = 1 eV on Np)", "program": "dft", "known_error": "In our tests on 74 crystals, none a known magnet or with a U, 83 quadrupole couplings lay typically 10% from the measured ones, but small ones can be far off, and in four salts with nearly degenerate d orbitals Fe's Mössbauer splittings were mostly 1.6 to 3 times too large."}, "notes": ["The gradients are for atoms at rest. Vzz is the tensor's principal value of largest size. A coupling is the size of eQVzz/h, for the isotope's tabulated quadrupole moment Q (Stone, IAEA, INDC(NDS)-0833, 2021). A site's number counts its element's sites in the structure's order.", "Spin–orbit coupling is left out, which can move the gradients at and beside Np. In our tests it moved some heavy elements' by next to nothing, and Bi's in Bi₂Se₃ by over half.", "The gradients are those of the magnetic state, whose order, uneven filling of the orbitals or slight distortion can give a site a gradient or an asymmetry that the structure's symmetry forbids. Where it makes a site's atoms differ, the largest is given. An NQR line leaves out the hyperfine field of that order, which would split it.", "The remaining notes are on the crystal's structure and ground state.", "The ground state's moments on neptunium are the spins alone, without the orbital moments that spin–orbit coupling brings. The real moments on neptunium, and their order, may be quite different, or they may vanish.", "With spin–orbit coupling a gap in r²SCAN+U is usually too narrow, so it needn't be nearer the real one than the gap without.", "r²SCAN+U can choose the wrong magnetic order, or give one to a crystal that really has none."], "caution": "The crystal's structure or ground state is in some doubt; see the notes after the results.", "structure": {"cell": {"a": 6.13, "b": 8.607, "c": 6.106}, "sites": [["Sr", "4e", 0, 0.25, 0.4763], ["Np", "4a", 0, 0, 0], ["O", "4e", 0, 0.25, 0.8846], ["O", "8g", 0.25, 0.0667, 0.25]], "relaxed_in": "r²SCAN+U (U = 1 eV on Np)", "starting_structure": "a calculated one, made by putting other elements into a structure from the Materials Project or the Crystallography Open Database and relaxing it with the learned potential PET-OMat"}, "values": {"sites": {"Sr": {"Vzz_1e21_V_per_m2": -6.44, "asymmetry": 0.64, "isotope": "87Sr", "quadrupole_coupling_size_MHz": 47.5, "highest_NQR_line_MHz": 7.65}, "Np": {"Vzz_1e21_V_per_m2": null}, "O1": {"Vzz_1e21_V_per_m2": -1.04, "asymmetry": 0.67, "Vzz_axis": "along c (towards a neighbouring Sr)", "isotope": "17O", "quadrupole_coupling_size_MHz": 0.641, "highest_NQR_line_MHz": 0.179}, "O2": {"Vzz_1e21_V_per_m2": 1.02, "asymmetry": 0.09, "Vzz_axis": "at 79° to its shortest bond (to Np)", "isotope": "17O", "quadrupole_coupling_size_MHz": 0.629, "highest_NQR_line_MHz": 0.188}}}, "ground_state": {"method": "r²SCAN+U", "program": "dft", "energy_above_hull_meV_per_atom": 26, "magnetic_order": "antiferromagnetic"}, "notes_on_the_results": {"notes": ["In 10²¹ V/m², Vzz comes out as −17.7 (asymmetry 0.14) at Np. That isn't given as a value, since the f shell may be partly filled, and this calculation can't be relied on for which of its orbitals are filled.", "By Löwdin's projections, O1's p orbital along the axis of Vzz holds 1.66 electrons, and the two across it 1.62 each on average; O2's p orbital along the axis of Vzz holds 1.64 electrons, and the two across it 1.62 each on average. These counts move charge from anions to cations, so they compare only between sites with like neighbours, and to about 0.03 electron. In our tests an imbalance of under 0.2 electron followed the gradient poorly.", "The remaining notes are on the crystal's structure and ground state.", "Another structure of this formula, one from OQMD in space group Pnma, lies 20 meV per atom below the crystal.", "The electrons with a U may settle in several states, and this is the lowest that a search found in this cell."]}, "run_times": {"this_property": ["r²SCAN+U single point with electric field gradients (10 atoms, 6×6×6 k-mesh, spin-polarised): 16 s on 16 vCPUs (AMD EPYC).", "r²SCAN+U single point (10 atoms, 6×6×6 k-mesh, spin-polarised): 16 s on 16 vCPUs (AMD EPYC).", "Together these used 8.5 vCPU-minutes."]}}